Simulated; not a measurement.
{"formula": "Ba3ZnSb2O9", "space_group": "P6_3/mmc", "property": "formation and cohesive energy", "units": {"formation energy": "eV per atom", "cohesive energy": "eV per atom"}, "notes": ["The measured volume is a single paper's, mostly at room temperature, and other papers' can differ from it by 1 or 2%.", "These energies are for 0 K, without zero-point motion, and without spin–orbit coupling unless their method names it.", "The starting structure is a measured one from the Crystallography Open Database, with 30 atoms in the primitive cell.", "A method without structure_from relaxed the crystal itself. Its time sums all of its runs on this crystal, with any search of magnetic orders. A method with structure_from starts from that ground state, whose runs its time leaves out, and so does one with relaxed_again_from, which then relaxes the crystal by its own method. Runs on elements and free atoms, which many crystals share, are mostly left out too. Machines differ, so like runs' times can differ severalfold. K-points are counted before symmetry."], "calculated": {"the local density approximation": [{"method": "LDA", "program": "dft", "notes": ["Its PAW files were made for PBE, and in tests two programs' LDA formation energies typically differed by 0.01 eV per atom, and by 0.02 in oxides."], "values": {"formation energy": -2.41}, "volume_above_measured_percent": -4.0, "vCPU_hours": 0.29, "longest_run": "LDA single point with band energies (30 atoms, 32 k-points, bands at 40 k-points): 46 s on 16 vCPUs (Intel Xeon)"}], "GGAs": [{"method": "BLYP", "program": "dft", "values": {"formation energy": -2.05}, "volume_above_measured_percent": 8.3, "vCPU_hours": 0.15, "longest_run": "BLYP relaxation (30 atoms, 32 k-points, 8 steps): 33 s on 4 vCPUs (Intel Xeon)"}, {"method": "PBE", "program": "dft", "values": {"formation energy": -2.048}, "volume_above_measured_percent": 4.0, "vCPU_hours": 0.14, "longest_run": "PBE relaxation (30 atoms, 32 k-points, 7 steps): 27 s on 4 vCPUs (Intel Xeon)"}, {"method": "PBEsol", "program": "dft", "values": {"formation energy": -2.16}, "volume_above_measured_percent": -0.7, "vCPU_hours": 0.14, "longest_run": "PBEsol single point (30 atoms, 32 k-points, spin-polarised): 27 s on 4 vCPUs (Intel Xeon)"}, {"method": "revPBE", "program": "dft", "values": {"formation energy": -1.893}, "volume_above_measured_percent": 6.8, "vCPU_hours": 0.17, "longest_run": "revPBE relaxation (30 atoms, 32 k-points, 8 steps): 32 s on 4 vCPUs (Intel Xeon)"}, {"method": "RPBE", "program": "dft", "values": {"formation energy": -1.88}, "volume_above_measured_percent": 7.9, "vCPU_hours": 0.2, "longest_run": "RPBE single point (30 atoms, 147 k-points): 72 s on 4 vCPUs (Intel Xeon)"}], "GGAs with dispersion forces": [{"method": "PBE+D3", "program": "dft", "values": {"formation energy": -2.153}, "volume_above_measured_percent": 1.5, "vCPU_hours": 0.17, "longest_run": "PBE+D3 single point (30 atoms, 147 k-points): 27 s on 4 vCPUs (Intel Xeon)"}, {"method": "revPBE+D3", "program": "dft", "values": {"formation energy": -2.085}, "volume_above_measured_percent": 1.9, "vCPU_hours": 0.32, "longest_run": "revPBE+D3 single point (30 atoms, 147 k-points): 69 s on 4 vCPUs (Intel Xeon)"}], "meta-GGAs": [{"method": "r²SCAN", "program": "dft", "values": {"formation energy": -2.322, "cohesive energy": 4.87}, "volume_above_measured_percent": 0.7, "vCPU_hours": 0.19, "longest_run": "r²SCAN single point (30 atoms, 32 k-points, spin-polarised): 31 s on 4 vCPUs (Intel Xeon)"}, {"method": "r²SCAN+D3", "program": "dft", "values": {"formation energy": -2.376}, "volume_above_measured_percent": -0.5, "vCPU_hours": 0.2, "longest_run": "r²SCAN+D3 single point (30 atoms, 32 k-points, spin-polarised): 32 s on 4 vCPUs (Intel Xeon)"}, {"method": "r²SCAN+D4", "program": "dft", "values": {"formation energy": -2.372}, "volume_above_measured_percent": -0.2, "vCPU_hours": 0.43, "longest_run": "r²SCAN+D4 relaxation (30 atoms, 32 k-points, 7 steps): 33 s on 16 vCPUs (Intel Xeon)"}, {"method": "r²SCAN+rVV10", "program": "dft", "values": {"formation energy": -2.401, "cohesive energy": 5.04}, "volume_above_measured_percent": -0.6, "vCPU_hours": 0.33, "longest_run": "r²SCAN+rVV10 relaxation (30 atoms, 32 k-points, 6 steps): 34 s on 16 vCPUs (Intel Xeon)"}, {"method": "r²SCAN+rVV10, corrected for spin–orbit coupling", "program": "dft", "structure_from": "r²SCAN+rVV10", "spin_orbit_shift_from": {"formation energy": "r²SCAN+rVV10+SOC"}, "values": {"formation energy": -2.396}, "vCPU_hours": 0.16, "longest_run": "r²SCAN+rVV10+SOC single point with band energies (30 atoms, 32 k-points, bands at 8 k-points): 35 s on 16 vCPUs (Intel Xeon)"}, {"method": "r²SCAN, corrected for spin–orbit coupling", "program": "dft", "structure_from": "r²SCAN", "spin_orbit_shift_from": {"formation energy": "r²SCAN+SOC"}, "values": {"formation energy": -2.317}, "vCPU_hours": 0.16, "longest_run": "r²SCAN+SOC single point with band energies (30 atoms, 32 k-points, bands at 7 k-points): 36 s on 16 vCPUs (Intel Xeon)"}], "hybrid functionals": [{"method": "HSE06", "program": "dft", "values": {"formation energy": -2.137}, "volume_above_measured_percent": 0.6, "vCPU_hours": 2.0, "longest_run": "HSE06 relaxation (30 atoms, 18 k-points, 5 steps): 4.4 min on 16 vCPUs (Intel Xeon)"}, {"method": "HSE06+D3", "program": "dft", "values": {"formation energy": -2.276}, "volume_above_measured_percent": -2.6, "vCPU_hours": 2.0, "longest_run": "HSE06+D3 relaxation (30 atoms, 18 k-points, 6 steps): 5.4 min on 16 vCPUs (Intel Xeon)"}, {"method": "HSEsol", "program": "dft", "values": {"formation energy": -2.237}, "volume_above_measured_percent": -2.5, "vCPU_hours": 1.9, "longest_run": "HSEsol relaxation (30 atoms, 18 k-points, 6 steps): 4.0 min on 16 vCPUs (AMD EPYC)"}, {"method": "PBE0", "program": "dft", "values": {"formation energy": -2.161}, "volume_above_measured_percent": 0.5, "vCPU_hours": 0.86, "longest_run": "PBE0 relaxation (30 atoms, 18 k-points, 5 steps): 83 s on 16 vCPUs (AMD EPYC)"}, {"method": "r²SCAN0", "program": "dft", "values": {"formation energy": -2.342}, "volume_above_measured_percent": -1.1, "vCPU_hours": 1.4, "longest_run": "r²SCAN0 relaxation (30 atoms, 18 k-points, 7 steps): 3.1 min on 16 vCPUs (Intel Xeon)"}, {"method": "r²SCANh", "program": "dft", "values": {"formation energy": -2.329}, "volume_above_measured_percent": -0.1, "vCPU_hours": 1.6, "longest_run": "r²SCANh relaxation (30 atoms, 18 k-points, 6 steps): 3.4 min on 16 vCPUs (Intel Xeon)"}, {"method": "HSE06, corrected for spin–orbit coupling", "program": "dft", "structure_from": "HSE06", "spin_orbit_shift_from": {"formation energy": "r²SCAN+SOC"}, "values": {"formation energy": -2.132}, "vCPU_hours": 0.88, "longest_run": "HSE06+SOC single point (30 atoms, 18 k-points): 75 s on 32 vCPUs (AMD EPYC)"}]}, "without_a_value": [{"methods": ["B3LYP"], "why": "It ran, and gave no value of this that we count. Its report says: Elemental Sb couldn't be calculated in B3LYP, so there is no formation energy."}]}